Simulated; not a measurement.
{"material": "Im-3m Cr(100) on R-3m PdCoO₂(01-12)", "family": "joints between two conductors", "design": {"substrate": "PdCoO2", "film": "Cr", "fit": 1}, "method": "One abrupt interface between two stoichiometric slabs in vacuum, at 0 K, with the film strained to the substrate. Indices are on the axes of each space group's standard setting. Each crystal was relaxed beforehand in r²SCAN+rVV10 in VASP. The learned potential PET-MAD ranked its faces and endings, and with D3 chose the arrangement, and but for magnetic metals and some other magnets set the film's thinning and inner displacements and each slab's far face, which DFT holds as they are. r²SCAN+rVV10 in our DFT code (PAW, 480 eV, dipole correction) relaxed up to 6 Å on each side of the interface, and the same atoms of each slab alone, for up to three pairs of endings. The values are those of the pair with the highest work of separation less the cost of its two cuts, which is the potential's less what the bare slabs gain in DFT.", "check_against_measurements": {"summary": "The works were compared with published values for 30 pairs. The 6 pairs of solid elements, whose values rest on estimated surface energies, were 0.27 J/m² off (root mean square), but the 24 of a metal on a carbide, nitride or boride, mostly measured as liquid drops and then raised by 28% (the median by which the solid metals' calculated surface energies exceed their liquids' measured surface tensions), were 1.3 J/m² too high on average, and their differences hardly beat predicting none (1.15 against 1.26 J/m²). The work functions of 41 faces, nearly all of elements, were 0.31 eV off, and 0.11 eV too low on average. Works between other compounds, and the distance, are unchecked. About a fifth of the library was added after this comparison: most of its magnets, ordered alloys and semimetals, every crystal of over 24 atoms, and those with Pr, Nd or a noble gas.", "properties": {"work of separation": {"bar": "missed, with an error in a change of 1.18 J/m², against a bar of 0.45 and 1.44 for predicting no change", "least_change_taken_as_resolved": "1.45 J/m²"}, "contact potential": {"bar": "missed, with an error in a change of 0.41 eV, against a bar of 0.30 and 0.82 for predicting no change", "least_change_taken_as_resolved": "0.45 eV"}}}, "warnings": ["r²SCAN makes chromium's moments several times too large, and its real order is a spin-density wave, so these values needn't be real chromium's.", "Chromium's calculated lattice constant is 2.3% over the measured one, so the strains aren't real chromium's.", "Nothing tests how far the two crystals would react in time, or whether this interface could be grown. Other faces, endings or oxygen contents can give very different values."], "substrate": {"formula": "PdCoO2", "space_group": "R-3m", "lattice_lengths_A": [2.817, 2.817, 17.74], "face": "(01-12)", "cells_in_the_ending": 1, "outer_planes_before_relaxing": "O, PdCo at 0.5 Å, O at 1.1 Å, O at 2.4 Å", "on_the_relaxed_bare_face": "each element's outermost atom lies at a depth of 0.0 Å for O, 0.5 Å for Co and 0.6 Å for Pd", "bare_work_function_eV": 5.07}, "film": {"formula": "Cr", "space_group": "Im-3m", "lattice_lengths_A": [2.951, 2.951, 2.951], "face": "(100)", "cells_in_the_ending": 1, "outer_planes_before_relaxing": "Cr, Cr at 1.5 Å, Cr at 3.0 Å", "space_group_note": "The group is that without the spins. The cell was relaxed in a magnetic order of lower symmetry.", "note": "The lattice lengths are the unstrained crystal's, and the bare levels the strained film's.", "bare_work_function_eV": 3.84}, "fit": "2 cells of Cr(100) on 1 of PdCoO₂(01-12), with [010] along [2-1-10], in 17.3 Å² and 36 atoms; the film is strained by +3.9% and −4.5% in the plane and +0.3% along its normal", "values": {"work_of_separation_J_per_m2": 3.15, "shortest_distance_across_A": 2.02, "contact_potential_eV": -1.24}, "standard_errors": {}, "definitions": {"work_of_separation_J_per_m2": "The energy to part the interface into two relaxed slabs, with the film still strained.", "shortest_distance_across_A": "The shortest distance between an atom of the substrate and one of the film.", "contact_potential_eV": "The film's work function less the substrate's, on the bare faces that join."}, "search": ["the learned potential PET-MAD, with D3's dispersion, relaxed 32 placings, and has a work of separation of 4.59 J/m² for this one", "PdCoO₂ ends, before relaxing and in one cell of its face, in O, PdCo at 0.5 Å, O at 1.1 Å, O at 2.4 Å", "Cr ends, before relaxing and in one cell of its face, in Cr, Cr at 1.5 Å, Cr at 3.0 Å", "the potential has no spin, and was given V in place of Cr", "in the search, magnetic Cr kept its bulk's structure throughout"], "other_endings": [], "bonding": "shortest distance across 2.02 Å (Cr–O, the film's atom first); contacts within 1.17 times their covalent radii and 0.7 Å of both atoms' shortest: Cr–O 11.6 per nm² at 2.02–2.03 Å, Cr–Co 11.6 per nm² at 2.46–2.65 Å, Cr–Pd 11.6 per nm² at 2.79 Å", "magnetism": ["bulk Cr is antiferromagnetic, with 2.7 µB on Cr, which came lowest from 3 collinear starts in VASP's r²SCAN before it was relaxed, by 293 meV for each magnetic atom; longer and non-collinear orders weren't tried, and the real crystal's may differ", "in our DFT code's spheres, which differ from VASP's, its magnetic atoms nearest the interface have 2.2 to 3.1 µB on Cr, against 3.3 µB on Cr at the bare face; inside the slab they have 2.5 µB on Cr", "Cr's cells are counted as magnetic ones, and its slab's moments needn't cancel", "with spins started as in the bulk, the joined cell has −2.2 µB, and its parts 0.0"], "moments_of_the_structures_atoms_bohr_magnetons": [-0.04, 0.0, 0.02, 0.0, 0.01, 0.01, 0.0, -0.0, 0.0, 0.0, 0.0, 0.0, -0.0, 0.0, -0.03, -0.07, 0.04, -0.55, -0.03, -0.01, -3.29, 2.66, -2.5, 2.51, -2.52, 2.48, -2.66, 2.24, -3.29, 2.66, -2.49, 2.51, -2.51, 2.46, -2.61, 3.06], "structure": {"cell_A": [[2.817, 0.0, 0.0], [0.0, 6.133, 0.0], [0.0, 0.0, 35.84]], "symbols": "O Co Pd O O Co Pd O O Co Pd O O Co Pd O O Co Pd O Cr Cr Cr Cr Cr Cr Cr Cr Cr Cr Cr Cr Cr Cr Cr Cr", "substrate_atoms": 20, "positions_from_the_learned_potential_A": [[1.41, 2.37, 6.75], [0.0, 3.41, 7.3], [1.41, 0.48, 7.32], [1.41, 4.63, 7.74], [0.0, 3.05, 9.1], [1.41, 4.19, 9.6], [0.0, 1.12, 9.63], [0.0, 5.32, 10.14], [1.41, 3.7, 11.43], [0.0, 4.84, 11.96], [1.41, 1.77, 11.96], [1.41, 5.98, 12.49], [0.0, 4.36, 13.79], [1.41, 5.51, 14.31], [0.0, 2.43, 14.31], [2.82, 0.52, 14.83], [1.41, 4.99, 16.16], [0.0, 6.06, 16.73], [1.41, 3.08, 16.74], [1.41, 1.12, 17.3], [1.42, 5.93, 29.09], [0.01, 1.33, 27.61], [1.42, 5.93, 26.13], [0.01, 1.33, 24.65], [1.42, 5.93, 23.17], [0.01, 1.33, 21.69], [1.42, 5.93, 20.21], [0.01, 1.33, 18.73], [1.42, 2.86, 29.09], [0.01, 4.4, 27.61], [1.42, 2.86, 26.13], [0.01, 4.4, 24.65], [1.42, 2.86, 23.17], [0.01, 4.4, 21.69], [1.42, 2.86, 20.21], [0.01, 4.4, 18.73]], "relaxed_positions_A": [[1.41, 2.37, 6.75], [0.0, 3.41, 7.3], [1.41, 0.48, 7.32], [1.41, 4.63, 7.74], [0.0, 3.05, 9.1], [1.41, 4.19, 9.6], [0.0, 1.12, 9.63], [0.0, 5.32, 10.14], [1.41, 3.7, 11.43], [0.0, 4.84, 11.96], [1.41, 1.77, 11.96], [1.41, 5.98, 12.48], [0.0, 4.36, 13.79], [1.41, 5.51, 14.3], [0.0, 2.43, 14.28], [2.82, 0.52, 14.79], [1.41, 5.01, 16.13], [0.0, 6.09, 16.72], [1.41, 3.07, 16.67], [1.41, 1.14, 17.32], [1.42, 5.93, 29.13], [0.01, 1.33, 27.65], [1.42, 5.93, 26.17], [0.01, 1.33, 24.69], [1.42, 5.93, 23.21], [0.01, 1.33, 21.72], [1.42, 5.9, 20.26], [0.01, 1.31, 18.77], [1.42, 2.86, 29.13], [0.01, 4.4, 27.65], [1.42, 2.86, 26.17], [0.01, 4.4, 24.69], [1.42, 2.86, 23.21], [0.01, 4.39, 21.73], [1.42, 2.87, 20.26], [0.01, 4.35, 18.72]], "largest_force_eV_per_A": 0.069}, "run_times": ["structure search with the learned potential PET-MAD and D3 (36 atoms): 83 s on 16 vCPUs (AMD EPYC).", "r²SCAN+rVV10 relaxation of a slab in our DFT code, 3 runs (16 to 36 atoms): 28 to 191 s each on 16 vCPUs (AMD EPYC).", "r²SCAN+rVV10 single point of a slab in our DFT code, 3 runs (16 to 36 atoms): 13 to 367 s each on 16 vCPUs (AMD EPYC)."]}